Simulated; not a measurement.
{"formula": "PbBi2NpO8", "space_group": "Cmmm", "property": "relaxed structure and formation energy", "method": {"name": "r²SCAN", "program": "dft", "known_error": "On compounds of Pa to Cm in our tests, with or without rVV10, it missed over 50 measured formation enthalpies by 0.07 to 0.08 eV per atom and 147 volumes by 2.2% on average."}, "notes": ["A learned potential took the relaxation's first steps, and DFT finished it. No distortion of lower symmetry was looked for, except any that an order of spins or orbitals brings, so the crystal may be unstable against one.", "The values with spin–orbit coupling rest on a further run, with no atom moved and the spins started along c. All the others leave it out. With Pa to Cm we haven't tested the coupling's effect on the formation energy against measurement, and it can differ much between functionals and between programs.", "The hull is built from a list of measured and predicted phases of these elements, in the same method. Most of those were relaxed by a learned potential and then loosely by DFT, which in a few left the potential's cell as it was.", "In our tests the cohesive energies of Th to Cm missed by up to 1 eV per atom.", "Without spin–orbit coupling, which lowers free atoms of Tl, Pb, Bi and Po, the cohesive energy is too high.", "The states at the Fermi level are averaged over about 0.1 eV.", "A label such as O1 counts that element's sites, in the structure's order.", "Our list of phases has no other structure of this formula, so none was compared.", "Neptunium has no stable isotope, so this crystal is radioactive.", "Without a U, r²SCAN can turn an insulating oxide or halide with moments into a metal.", "r²SCAN can give a metal moments that are too large, or that the real one lacks, and can choose the wrong order."], "caution": "Some of these results are doubtful; see the notes after them.", "structure": {"cell": {"a": 7.278, "b": 7.319, "c": 7.238}, "sites": [["Pb", "2a", 0, 0, 0], ["Bi", "4l", 0, 0.5, 0.245], ["Np", "2d", 0, 0, 0.5], ["O", "4i", 0, 0.3204, 0], ["O", "4j", 0, 0.2734, 0.5], ["O", "8o", 0.1857, 0, 0.2893]], "relaxed_in": "r²SCAN", "before_relaxation": {"source": "a calculated one from the Alexandria database", "space_group": "Cmmm", "cell": {"a": 7.385, "b": 7.39, "c": 7.279}, "sites": [["Pb", "2a", 0, 0, 0], ["Bi", "4l", 0, 0.5, 0.2472], ["Np", "2d", 0, 0, 0.5], ["O", "4i", 0, 0.3186, 0], ["O", "4j", 0, 0.2742, 0.5], ["O", "8o", 0.1846, 0, 0.2905]]}}, "values": {"formation_energy_eV_per_atom": -1.681, "energy_above_hull_meV_per_atom": 149, "cohesive_energy_eV_per_atom": 4.55, "band_gap_eV": 0.0, "states_at_fermi_level_per_eV_per_atom": 0.26, "unenhanced_sommerfeld_coefficient_mJ_per_K2_per_mol_of_atoms": 0.62, "density_g_per_cm3": 8.53, "volume_Å3_per_atom": 16.07, "magnetic_order": "ferromagnetic", "kind_of_order_is_decided_in_this_method": false, "net_moment_μB_per_formula_unit": 0.6, "formation_energy_with_spin_orbit_eV_per_atom": -1.605, "band_gap_with_spin_orbit_eV": 0.0, "states_at_fermi_level_with_spin_orbit_per_eV_per_atom": 0.28, "dimensions_of_bonding": 3, "is_polar": false, "nearest_neighbours_Å": {"Np–O": 2.0, "Bi–O": 2.21, "Pb–O": 2.34}, "neighbours": {"Pb": "6 O (2 at 2.34 and 4 at 2.49 Å)", "Bi": "6 O (2 at 2.21, 2 at 2.31 and 2 at 2.48 Å) [BiO₆ octahedron, uneven bonds, angles 73 to 102°]", "Np": "6 O (2 at 2.00 and 4 at 2.04 Å) [NpO₆ octahedron, angles 83 to 97°]", "O1": "2 Bi at 2.21 Å and 1 Pb at 2.34 Å", "O2": "1 Np at 2.00 Å and 2 Bi at 2.48 Å", "O3": "1 Np at 2.04 Å, 1 Bi at 2.31 Å and 1 Pb at 2.49 Å"}, "shortest_distances_of_other_pairs_Å": {"Bi–Bi": 3.55, "Pb–Np": 3.62}, "lowest_mixture_of_other_formulas": [{"formula": "Bi2NpO6", "space_group": "Pca2_1", "share_of_atoms": 0.75, "formation_energy_eV_per_atom": -2.12, "structure_is_by_analogy": true}, {"formula": "PbO2", "space_group": "P4_2/mnm", "share_of_atoms": 0.25, "formation_energy_eV_per_atom": -0.964, "structure_is_from": "the Materials Project"}], "energy_above_that_mixture_meV_per_atom": 149}, "notes_on_the_results": {"notes": ["Through its 6 O, Pb shares edges with 2 Np, and corners with 8 Bi. Through its 6 O, Bi shares edges with 2 Bi, and corners with 4 Pb and 4 Np. Through its 6 O, Np shares edges with 2 Pb, and corners with 8 Bi.", "The formation energy is relative to fcc Pb, rhombohedral Bi, α-Np and O₂ molecules.", "The magnetic order is undecided, since a rougher run with opposed spins, which are slight within the atomic spheres, ended near or below parallel spins and wasn't followed up."]}, "run_times": {"relaxation_and_ground_state": ["The learned potential PET-OMat, first guess at the structure, which DFT may not use (12 atoms): 9 s on 4 vCPUs (Intel Xeon).", "r²SCAN single point, 8 runs (12 atoms): from 18 s (96 k-points, light settings) to 2.2 min (96 k-points, spin-polarised, light settings) on 4 vCPUs (Intel Xeon), summing to 8.5 min.", "r²SCAN single point, 13 runs: from 9 s (24 atoms, 50 k-points, spin-polarised, light settings) to 53 s (12 atoms, 500 k-points, spin-polarised) on 16 vCPUs, summing to 6.5 min.", "r²SCAN relaxation, 2 runs (12 atoms, 192 k-points): 43 s (6 steps) and 2.3 min (spin-polarised, 11 steps) on 16 vCPUs (Intel Xeon).", "r²SCAN single point with band energies, 2 runs (12 atoms, 500 k-points, spin-polarised): 24 s (bands at 222 k-points) and 50 s (bands at 25 k-points) on 16 vCPUs.", "r²SCAN single point with density of states (12 atoms, 108 k-points, 864-point k-mesh for the density of states, spin-polarised): 24 s on 16 vCPUs (Intel Xeon).", "r²SCAN+SOC single point with density of states (12 atoms, 108 k-points, 864-point k-mesh for the density of states): 5.1 min on 16 vCPUs (Intel Xeon).", "Together these used 4.9 vCPU-hours."]}}